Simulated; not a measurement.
{"formula": "La4MgMn3O12", "space_group": "P-1", "property": "relaxed structure and formation energy", "method": {"name": "r²SCAN+U (U = 1.7 eV on Mn)", "program": "dft", "known_error": "On oxides and halides with a U in our tests, it missed measured formation enthalpies by 0.03 eV per atom and volumes by 1% on average. Its competing phases and elements may have used any of our builds. Put on one zero, their energies agreed within 0.13 meV per atom in nine of ten, but about one magnetic run in fifty ended in another state."}, "notes": ["A learned potential took the relaxation's first steps, and DFT finished it. No distortion of lower symmetry was looked for, except any that an order of spins or orbitals brings, so the crystal may be unstable against one.", "The hull is built from a list of measured and predicted phases of these elements, in the same method. Most of those were relaxed by a learned potential and then loosely by DFT, which in a few left the potential's cell as it was.", "The energies of the metals with a U, and of O₂, F₂ and Cl₂, each have a shift that is fitted to measured formation enthalpies.", "The states at the Fermi level are averaged over about 0.1 eV.", "A label such as La1 counts that element's sites, in the structure's order.", "The formation energy is relative to double hcp La, hcp Mg, Mn's fitted energy and O₂'s fitted energy.", "Our list of phases has no other structure of this formula, so none was compared.", "r²SCAN+U can choose the wrong magnetic order, or give one to a crystal that really has none."], "caution": "Some of these results are doubtful; see the notes after them.", "values": {"formation_energy_eV_per_atom": -3.105, "energy_above_hull_meV_per_atom": 2, "band_gap_eV": 0.0, "states_at_fermi_level_per_eV_per_atom": 0.07, "unenhanced_sommerfeld_coefficient_mJ_per_K2_per_mol_of_atoms": 0.16, "density_g_per_cm3": 6.52, "volume_Å3_per_atom": 11.93, "magnetic_order": "ferromagnetic", "kind_of_order_is_decided_in_this_method": true, "net_moment_μB_per_formula_unit": 11.0, "dimensions_of_bonding": 3, "is_polar": false, "nearest_neighbours_Å": {"Mn–O": 1.91, "Mg–O": 2.05, "La–O": 2.42}, "neighbours": {"La1 and La2": "9 O at 2.42 to 2.99 Å [more O from 3.12 Å]", "Mg": "6 O (4 at 2.05 and 2 at 2.07 Å) [MgO₆ octahedron]", "Mn1, Mn2 and Mn3": "6 O at 1.91 to 2.03 Å [MnO₆ octahedron]", "O1": "1 Mn at 1.91 Å, 1 Mg at 2.07 Å and 3 La (1 at 2.42, 1 at 2.59 and 1 at 2.99 Å)", "O2 and O4": "2 Mn at 1.96 to 2.02 Å (158° apart) and 3 La at 2.46 to 2.83 Å", "O3 and O5": "1 Mn at 1.92 Å, 1 Mg at 2.05 Å and 3 La at 2.45 to 2.79 Å", "O6": "2 Mn at 1.96 and 2.03 Å (157° apart) and 3 La (1 at 2.43, 1 at 2.61 and 1 at 2.98 Å)"}, "shortest_distances_of_other_pairs_Å": {"La–Mg": 3.26, "La–Mn": 3.27, "La–La": 3.86, "Mg–Mn": 3.9, "Mn–Mn": 3.9}, "lowest_mixture_of_other_formulas": [{"formula": "LaMnO3", "space_group": "Pnma", "share_of_atoms": 0.5, "formation_energy_eV_per_atom": -3.01, "structure_is_from": "the Materials Project"}, {"formula": "La2MgMnO6", "space_group": "R-3", "share_of_atoms": 0.5, "formation_energy_eV_per_atom": -3.203, "structure_is_from": "the Materials Project"}], "energy_above_that_mixture_meV_per_atom": 2}, "structure": {"cell": {"a": 5.533, "b": 5.519, "c": 7.811, "alpha": 90.22, "beta": 90.02, "gamma": 90.09}, "sites": [["La", "2i", 0.0095, 0.4744, 0.7525], ["La", "2i", 0.4977, 0.9762, 0.7525], ["Mg", "1a", 0, 0, 0], ["Mn", "1b", 0, 0, 0.5], ["Mn", "1e", 0.5, 0.5, 0], ["Mn", "1h", 0.5, 0.5, 0.5], ["O", "2i", 0.0662, 0.9891, 0.2603], ["O", "2i", 0.2269, 0.7194, 0.5394], ["O", "2i", 0.233, 0.7153, 0.9648], ["O", "2i", 0.2805, 0.2244, 0.5388], ["O", "2i", 0.286, 0.2302, 0.9646], ["O", "2i", 0.4282, 0.4898, 0.2548]], "relaxed_in": "r²SCAN+U (U = 1.7 eV on Mn)", "before_relaxation": {"source": "a guess, made by putting other elements into another crystal's structure, and relaxing or resizing it with learned potentials", "space_group": "P-1", "cell": {"a": 5.489, "b": 5.511, "c": 7.807, "alpha": 90.24, "beta": 90.06, "gamma": 90.1}, "sites": [["La", "2i", 0.0085, 0.4729, 0.7522], ["La", "2i", 0.4973, 0.9744, 0.7521], ["Mg", "1a", 0, 0, 0], ["Mn", "1b", 0, 0, 0.5], ["Mn", "1e", 0.5, 0.5, 0], ["Mn", "1h", 0.5, 0.5, 0.5], ["O", "2i", 0.0634, 0.9886, 0.2593], ["O", "2i", 0.2227, 0.7217, 0.5371], ["O", "2i", 0.23, 0.7116, 0.9661], ["O", "2i", 0.2788, 0.2217, 0.5359], ["O", "2i", 0.2898, 0.2279, 0.9659], ["O", "2i", 0.4324, 0.4901, 0.2495]]}}, "notes_on_the_results": {"notes": ["Through its 9 O, La1 shares faces with 1 Mg and 1 Mn, edges with 6 La, 1 Mg and 5 Mn, and corners with 6 La. Through its 9 O, La2 shares faces with 2 Mn, edges with 6 La, 2 Mg and 4 Mn, and corners with 6 La. Through its 6 O, Mg shares faces with 2 La, edges with 6 La, and corners with 6 Mn. Through its 6 O, Mn1 shares faces with 2 La, edges with 6 La, and corners with 2 Mg and 4 Mn (Mn–O–Mn 158°). Through its 6 O, Mn2 shares faces with 2 La, edges with 6 La, and corners with 4 Mg and 2 Mn (Mn–O–Mn 157°). Through its 6 O, Mn3 shares faces with 2 La, edges with 6 La, and corners with 6 Mn (Mn–O–Mn 157 to 158°).", "The relaxed crystal is itself among the listed phases, one built by analogy with a form of La₄MgCr₃O₁₂.", "Occupations of the d shells' natural orbitals, out of 1 for each spin, with U = 1.7 eV on Mn: Mn1, majority 1.00, 0.99 × 2, 0.85, 0.52 and minority 0.25, 0.18, 0.09 × 2, 0.07; Mn2, majority 0.99 × 3, 0.78, 0.47 and minority 0.29, 0.21, 0.11, 0.09 × 2; Mn3, majority 1.00, 0.99 × 2, 0.70, 0.68 and minority 0.22, 0.21, 0.09 × 2, 0.08.", "The electrons with a U may settle in several states, and this is the lowest that a search found in this cell.", "The crystal comes out as a metal with its U, which suits insulators: a U favours moments, and an order of charges or orbitals that would open a gap can be missed."]}, "run_times": {"relaxation_and_ground_state": ["The learned potential PET-OMat, first guess at the structure, which DFT may not use (20 atoms): 9 s on 4 vCPUs (AMD EPYC).", "r²SCAN+U single point, 34 runs (spin-polarised): from 8 s (20 atoms, 36 k-points) to 80 s (80 atoms, 36 k-points, light settings) on 16 vCPUs, summing to 20 min.", "r²SCAN+U single point, 6 runs (20 atoms, 24 k-points, spin-polarised, light settings): 15 to 23 s each on 4 vCPUs (AMD EPYC), summing to 1.9 min.", "r²SCAN+U search for the lowest filling of the orbitals, 2 runs (20 atoms, 12 k-points, spin-polarised, light settings): 16 to 49 s each on 4 vCPUs (AMD EPYC).", "r²SCAN+U relaxation, 3 runs (spin-polarised): from 59 s (20 atoms, 150 k-points, 7 steps) to 2.1 min (40 atoms, 90 k-points, 8 steps) on 16 vCPUs (AMD EPYC), summing to 4.2 min.", "r²SCAN+U single point with band energies, 2 runs (20 atoms, 378 k-points, spin-polarised): 32 s (bands at 7 k-points) and 1.9 min (bands at 454 k-points) on 16 vCPUs (AMD EPYC).", "Together these used 7.2 vCPU-hours."]}}